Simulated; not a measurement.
{"formula": "HfNb15", "space_group": "Pm-3m", "property": "phonon-limited electrical resistivity", "method": {"name": "Harmonic phonons and their coupling to the electrons by linear response in r²SCAN, without spin–orbit coupling, and then the Boltzmann equation, whose result our own script scales to the converged plasma energy", "program": "dft", "known_error": "In our tests it gave 0.35 to 1.6 times the measured resistivities of 37 compounds, and typically 0.85 times."}, "notes": ["Its metals are perfectly ordered here, and a real alloy of them may not be. The resistivity is the ordered model's. Scattering by disorder is left out, and can far outweigh the phonons', so the disordered alloy's may be many times higher.", "The mesh of phonons stands for a supercell 13 Å wide. The electrons' smearing of 0.4 eV, with which the phonons were calculated, can hide a weak charge-density wave. For the sums over the Fermi surface, the phonons and their coupling were interpolated onto a much denser mesh.", "In our tests on 20 superconductors, λ in r²SCAN was typically 1.5 times the value inferred from experiment."], "caution": "Some of these results are doubtful; see the notes after them.", "structure": {"cell": {"a": 6.636}, "sites": [["Hf", "1a", 0, 0, 0], ["Nb", "1b", 0.5, 0.5, 0.5], ["Nb", "3c", 0, 0.5, 0.5], ["Nb", "3d", 0.5, 0, 0], ["Nb", "8g", 0.2536, 0.2536, 0.2536]], "relaxed_in": "r²SCAN", "starting_structure": "a guess, made by putting other elements into another crystal's structure, and relaxing or resizing it with learned potentials"}, "values": {"resistivity_300K_microohm_cm": 35, "resistivity_rise_300K_percent_per_K": 0.35, "resistivity_77K_microohm_cm": 6.7, "resistivity_of_8nm_wire_along_best_of_three_axes_300K_microohm_cm": 42, "current_weighted_mean_free_path_300K_nm": 1.6, "drude_lifetime_300K_fs": 2.4, "electronic_thermal_conductivity_by_wiedemann_franz_300K_W_per_m_K": 21, "plasma_energy_eV": 7.5, "root_mean_square_fermi_speed_1e6_m_per_s": 0.52, "states_of_both_spins_at_fermi_level_per_eV_per_atom": 1.47, "electron_phonon_coupling_lambda": 1.87, "transport_electron_phonon_coupling": 1.75, "phonon_energy_below_which_half_of_the_transport_coupling_lies_meV": 14, "phonon_energy_below_which_half_of_the_resistivity_at_77K_lies_meV": 11}, "ground_state": {"method": "r²SCAN", "program": "dft", "energy_above_hull_meV_per_atom": 20, "magnetic_order": "none"}, "notes_on_the_results": {"notes": ["In μΩ cm, the resistivity is 1207 times the transport coupling, λ_tr, over the square of the plasma energy in eV, times 0.97 for how fully 300 K excites the phonons, and times 0.97 for the rest: the current favours the states that scatter least, and the bands change within kT of the Fermi level. The rise with temperature and the value at 77 K are by Ziman's formula, which at 77 K lay 10 to 80% above the full Boltzmann equation in our tests.", "The mean free path is so short that a real crystal's resistivity would begin to saturate, below the value given. The wire is a square one along an edge of the cubic cell, whose walls scatter every electron diffusely. Wires in other directions may differ: in our two tests on cubic metals, they gave up to 7% more in NiAl, and about twice as much in ReO₃.", "The mean free path isn't scaled to the converged plasma energy, and its convergence with the mesh for the Fermi surface wasn't checked. With an eighth of the points on the mesh for the Fermi surface, the resistivity comes out within 1%, and the wire's differs by under 1%. The full mesh's density of states is within 3% of the converged one. There were 2 runs, in which the phonons' mesh, the k-points and the Fermi surface's mesh stood for supercells of the following widths. At 11, 34 and 92 Å, the softest phonons depended much on their interpolation, and λ was 1.99. The run at 13, 40 and 93 Å gave this result.", "Its λ is over 1.3, and one so large is often overstated. In our test, three compounds with one got about two to four times the λ that measurements give. The resistivity rises with λ."]}, "run_times": {"this_property": ["r²SCAN single point, 2 runs (16 atoms): 7 s (32 k-points) and 26 s (500 k-points) on 4 vCPUs (Intel Xeon).", "r²SCAN relaxation (16 atoms, 128 k-points, 3 steps): 12 s on 16 vCPUs (Intel Xeon).", "r²SCAN DFPT electron–phonon coupling with its ground state, Boltzmann resistivity and Eliashberg equations, 2 runs (16 atoms): 17 min (6×6×6 k-mesh, 2×2×2 q-mesh, 14×14×14 fine k- and q-mesh) and 44 min (108 k-points, 4-point q-mesh, 2,048-point fine k- and q-mesh) on 60 vCPUs (Intel Xeon).", "Together these used 61 vCPU-hours."]}}